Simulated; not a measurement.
{"formula": "Th2RuPt3Si4", "space_group": "P-4m2", "property": "Mössbauer parameters", "of": {"nucleus": "99Ru"}, "method": {"name": "r²SCAN", "program": "dft", "known_error": "In our tests its isomer shifts missed 11 measured ones by 0.06 mm/s on average, of a range of 1.9."}, "notes": ["The parameters are for atoms at rest. Velocities are for the γ ray of 89.4 keV. The coupling is eQVzz, for the excited level's tabulated quadrupole moment Q of +231 mb (Stone, IAEA, INDC(NDS)-0833, 2021).", "The isomer shift is against Ru metal, from the density at the nucleus by a straight line that is fitted to the measured shifts of 11 sites. Four of those are complex ions, which we calculated in salts of our own choice. We haven't compared this nucleus's calculated couplings with measured ones.", "Spin–orbit coupling is left out, which can move the gradients at and beside Th and Pt. In our tests it moved some heavy elements' by next to nothing, and Bi's in Bi₂Se₃ by over half."], "structure": {"cell": {"a": 4.198, "c": 9.996}, "sites": [["Th", "2g", 0, 0.5, 0.2486], ["Ru", "1a", 0, 0, 0], ["Pt", "1b", 0.5, 0.5, 0], ["Pt", "2g", 0, 0.5, 0.6218], ["Si", "1c", 0.5, 0.5, 0.5], ["Si", "1d", 0, 0, 0.5], ["Si", "2g", 0, 0.5, 0.8691]], "relaxed_in": "r²SCAN", "starting_structure": "a calculated one from the Alexandria database"}, "values": {"sites": {"Ru": {"isomer_shift_mm_per_s": -0.4, "quadrupole_coupling_mm_per_s": -1.01, "Vzz_1e21_V_per_m2": -13.1, "asymmetry": 0, "Vzz_axis": "along c"}}}, "ground_state": {"method": "r²SCAN", "program": "dft", "energy_above_hull_meV_per_atom": 0, "magnetic_order": "none"}, "notes_on_the_results": {"notes": ["By Löwdin's projections, Ru's d orbitals hold 7.45 electrons, and dxy + dx²−y² − (dxz + dyz)/2 − dz² is −0.20, with z along the axis of Vzz. These counts move charge from anions to cations, so they compare only between sites with like neighbours, and to about 0.03 electron. A positive imbalance makes Vzz more positive, but uneven p orbitals, which aren't counted, often outweigh it."]}, "run_times": {"this_property": ["r²SCAN single point with electric field gradients (10 atoms, 2,250 k-points): 21 s on 16 vCPUs (Intel Xeon).", "r²SCAN single point with electric field gradients (10 atoms, 1,024 k-points): 59 s on 4 vCPUs (Intel Xeon).", "r²SCAN single point (10 atoms, 486 k-points): 54 s on 4 vCPUs (Intel Xeon).", "Together these used 13 vCPU-minutes."]}}